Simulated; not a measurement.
{"subject": "Segregation of B to the coincidence interface of Rh(111) with N-terminated TiN(111)", "series": ["Guests at the coincidence interface of Rh(111) with N-terminated TiN(111), in which the guest changes", "B at the interfaces of Rh (fcc), in which the other material or the faces that meet changes"], "method": "Plane-wave PAW r²SCAN, at a cutoff of 510 eV, with no spin–orbit coupling, zero-point energy or entropy. The periodic cell has 187 sites and one guest for every 1.00 nm² of the interface, 10.7 Å from its images. Its size is fixed, and its second interface, whose atoms are held, is 12.7 Å away across the Rh. The learned potential PET-MAD proposed forms at the interface from 72 starts. r²SCAN relaxed 8 of those forms, mostly the likeliest to be lowest. The perfect crystal, in a cell of 108 sites, was searched likewise. The starts had the guest both on sites and in holes, and an atom that it replaces goes to the perfect crystal. A guest beside a vacancy wasn't tried, and a large one may lie lower there. Nor was it tried on the sites of the TiN or inside that, where it may lie lower. Relaxations ran to 0.015 eV/Å, looser than the program's default, on 4 k-points with a Gaussian smearing of 0.25 eV. Each energy is a single point on 25 k-points, at a smearing of 0.15 eV, with a search for lower electronic states, extrapolated to no smearing. In those the program solves a few k-points and interpolates to the rest, which isn't its default, and the search's trials take a coarser mesh. The other cells' meshes are about as dense. The other methods are such single points on r²SCAN's lowest structures, scaled to their own volume of Rh: PBEsol (480 eV, lengths × 0.9943) and RPBE (480 eV, lengths × 1.0142). Neighbours are an element's atoms up to 1.25 times as far as its nearest. A segregation energy is a form's energy less that of the guest's lowest form in the perfect crystal, so a negative one means that the interface binds it. Whether the guest would dissolve or precipitate isn't tested.", "known_errors": "In our tests on 6 cases at interfaces, twice the area moved the lowest segregation energy by 0.04 eV on average (8% of the mean size, and at most 0.11 eV), and the change in the work of separation by 0.07 eV on average (8% of the mean size, and at most 0.18 eV). Harder searches on other potentials found a form over 0.05 eV lower, in the bulk or at the interface, in none of 20 random cases, and on the faces in 4 of 20. None of those tests had a compound wire or SiO2. ", "lab_check": "Too few measurements could be compared to pass or fail our segregation energies at interfaces. Against the only one, a loosely measured enthalpy at Al's interface with Al₂O₃, r²SCAN bound the guest too weakly, by 57% of the measured size.", "clean_interface": {"method": "r²SCAN", "surface_cells_of_wire_and_partner": [16, 13], "angle_between_their_shortest_lattice_vectors_deg": 13.9, "wire_strain_percent": 0, "partner_principal_strains_percent": [-0.4, -0.4], "wire_thickness_A": 12.7, "partner_thickness_A": 8.9, "wire_atoms_in_a_full_layer": 16, "wire_atoms_added_at_the_interface": 0, "wires_outer_layers": [{"atoms": 16, "spacing_from_the_partners_first_layer_A": 1.83}], "pairs_across_the_interface": {"Rh-N": {"shortest_A": 1.98, "within_2.56_A": {"pairs_per_nm2": 19.0, "mean_A": 2.12}}, "Rh-Ti": {"shortest_A": 2.86, "within_3.62_A": {"pairs_per_nm2": 33.0, "mean_A": 3.22}}}, "work_of_separation_J_m2": 2.13, "work_of_parting_one_layer_within_the_wire_J_m2": 4.41, "found_by": "learned potentials' searches over translations and the number of the wire's atoms, with the lowest forms relaxed in r²SCAN. The orientation and termination were chosen, and the interface was kept sharp."}, "in_the_perfect_crystal": [{"form": "interstitial", "r²SCAN": {"nearest_site_of_the_clean_cell_A": 1.9, "guest_to_neighbours_A": {"Rh": [2.03, 2.03, 2.03, 2.03, 2.03, 2.03]}, "guest_Voronoi_volume_A3": 8.3, "largest_move_of_the_host_A": 0.13, "guest_Bader_charge_e": 0.31}}, {"form": "in place of Rh", "r²SCAN": {"site_without_the_guest": {"neighbours": "12 Rh at a mean 2.69 Å", "Voronoi_volume_A3": 13.7}, "guest_off_that_site_A": 1.3, "guest_to_neighbours_A": {"Rh": [2.03, 2.03, 2.03, 2.03, 2.5]}, "guest_Voronoi_volume_A3": 12.1, "largest_move_of_the_host_A": 0.06, "guest_Bader_charge_e": 0.33, "above_the_lowest_eV": 1.23}}], "at_the_interface": [{"form": "interstitial, 2.0 Å from the plane", "such_places_per_nm2": 1.0, "r²SCAN": {"nearest_site_of_the_clean_cell_A": 1.87, "guest_to_neighbours_A": {"Rh": [2.03, 2.03, 2.03, 2.03, 2.03, 2.04]}, "guest_Voronoi_volume_A3": 8.4, "largest_move_of_the_host_A": 0.19, "guest_Bader_charge_e": 0.33, "segregation_energy_eV": -0.16}}, {"form": "interstitial, 2.0 Å from the plane", "such_places_per_nm2": 3.0, "r²SCAN": {"nearest_site_of_the_clean_cell_A": 1.81, "guest_to_neighbours_A": {"Rh": [2.0, 2.03, 2.03, 2.03, 2.04, 2.05]}, "guest_Voronoi_volume_A3": 8.4, "largest_move_of_the_host_A": 0.22, "guest_Bader_charge_e": 0.33, "segregation_energy_eV": -0.16}}, {"form": "interstitial, 2.0 Å from the plane", "such_places_per_nm2": 3.0, "r²SCAN": {"nearest_site_of_the_clean_cell_A": 1.83, "guest_to_neighbours_A": {"Rh": [2.0, 2.01, 2.02, 2.03, 2.04, 2.06]}, "guest_Voronoi_volume_A3": 8.3, "largest_move_of_the_host_A": 0.18, "guest_Bader_charge_e": 0.32, "segregation_energy_eV": -0.09}}, {"form": "interstitial, 2.0 Å from the plane", "such_places_per_nm2": 3.0, "r²SCAN": {"nearest_site_of_the_clean_cell_A": 1.85, "guest_to_neighbours_A": {"Rh": [2.01, 2.02, 2.03, 2.04, 2.05, 2.06]}, "guest_Voronoi_volume_A3": 8.4, "largest_move_of_the_host_A": 0.17, "guest_Bader_charge_e": 0.3, "segregation_energy_eV": -0.08}}, {"form": "interstitial, 2.0 Å from the plane", "such_places_per_nm2": 3.0, "r²SCAN": {"nearest_site_of_the_clean_cell_A": 1.84, "guest_to_neighbours_A": {"Rh": [2.01, 2.01, 2.03, 2.03, 2.06, 2.09]}, "guest_Voronoi_volume_A3": 8.4, "largest_move_of_the_host_A": 0.2, "guest_Bader_charge_e": 0.3, "segregation_energy_eV": -0.08}}, {"form": "interstitial, 2.0 Å from the plane", "such_places_per_nm2": 3.0, "r²SCAN": {"nearest_site_of_the_clean_cell_A": 1.86, "guest_to_neighbours_A": {"Rh": [2.0, 2.01, 2.02, 2.02, 2.03, 2.04]}, "guest_Voronoi_volume_A3": 8.3, "largest_move_of_the_host_A": 0.15, "guest_Bader_charge_e": 0.33, "segregation_energy_eV": -0.05}}], "lowest_form": {"segregation_energy_eV": {"r²SCAN": -0.16, "PBEsol": -0.24, "RPBE": -0.17}, "agreement": "The methods agree on the sign. In r²SCAN, PBEsol and RPBE the interface binds the guest. They span 0.08 eV, or 33% of the largest."}, "cohesion": {"method": "The cell is parted between its two materials by 13 Å of vacuum, with a dipole correction, and relaxed. The change in the work of separation is the guest's energy on the faces less that in its lowest form at the interface (Rice and Wang's measure), so a positive one strengthens it and a negative one embrittles it. This is ideal brittle parting, with no plasticity, and it matters only as far as the guest gathers there. r²SCAN relaxed 6 of the potential's forms on the faces. The two materials stay joined at the cell's second interface.", "lab_check": "This sort missed its lab check, of the sign of a guest's effect on adhesion. With the guest in the lowest form that counted on either face, r²SCAN (in some cases r²SCAN+rVV10) had the right sign in 12 of 13 cases where it lowers a measured adhesion, and in 6 of 11 where it raises one (3 of 11 before we found values on oxides' faces unsound, and stopped counting them). With the guest kept on the wire's face those were 9 of 13 and 9 of 11. Most of the measurements are loose, and a bare face can be far more reactive than a real one.", "doubts": ["Some of these results are doubtful; see the notes after them."], "with_the_guest_on_the_face_of_the_wire": {"form": "added, 0.9 Å beneath the outermost plane of the face of Rh", "r²SCAN": {"guest_to_neighbours_A": {"Rh": [2.01, 2.01, 2.01, 2.07, 2.07, 2.08]}, "guest_Voronoi_volume_A3": 8.5, "largest_move_of_the_host_A": 0.25, "guest_Bader_charge_e": 0.33, "change_in_work_function_eV": -0.01, "segregation_energy_eV": -0.33}, "change_in_work_of_separation_eV_per_guest": {"r²SCAN": -0.18, "PBEsol": -0.1, "RPBE": -0.09}, "at_this_coverage": {"r²SCAN": {"J_m2": -0.03, "percent_of_the_clean_work": -1.4}}, "agreement": "The methods agree on the sign. In r²SCAN, PBEsol and RPBE it lowers the work of this parting, which isn't the easiest. They span 0.09 eV, or 50% of the largest."}, "with_the_guest_on_the_face_of_the_other_material": {"form": "added, 0.3 Å beyond the outermost plane of the face of TiN", "r²SCAN": {"guest_to_neighbours_A": {"N": [1.49, 1.49, 1.49]}, "largest_move_of_the_host_A": 0.28, "guest_Bader_charge_e": 2.2, "change_in_work_function_eV": -0.65, "segregation_energy_eV": -1.59}, "change_in_work_of_separation_eV_per_guest": {"r²SCAN": -1.43, "PBEsol": -2.04, "RPBE": -1.19}, "at_this_coverage": {"r²SCAN": {"J_m2": -0.23, "percent_of_the_clean_work": -10.7}}, "agreement": "The methods agree on the sign. In r²SCAN, PBEsol and RPBE it lowers the work of separation of the interface. They span 0.85 eV, or 42% of the largest."}, "notes_on_the_results": {"doubts": ["In r²SCAN, on the faces, the cell without the guest is magnetic, which may be an artefact."]}}, "structure": {"about": "The lowest form at the interface, relaxed in r²SCAN, in Å, from the guest outwards. The interface is normal to z.", "cell": [[10.749, 0.0, 0.0], [-5.375, 9.309, 0.0], [-5.375, 3.103, 21.653]], "atoms": "B 0.00 0.00 0.00; Rh -1.45 -0.81 -1.17; Rh 0.02 1.66 -1.17; Rh 1.43 -0.85 -1.17; Rh 1.47 0.70 1.22; Rh -0.13 -1.62 1.22; Rh -1.34 0.92 1.22; Rh 2.72 1.53 -1.13; Rh -0.03 -3.13 -1.13; Rh -2.69 1.59 -1.13; Rh 2.69 -1.62 1.10; Rh -2.75 -1.52 1.10; Rh 0.06 3.15 1.11; Rh 0.00 0.00 -3.34; N -0.44 1.71 2.90; N -1.26 -1.24 2.90; N 1.71 -0.47 2.90; Ti 0.00 0.00 3.81; Rh 2.71 3.02 1.04; Rh -3.97 0.84 1.04; Rh 1.26 -3.86 1.04; Rh -4.05 -0.76 -1.13; Rh 1.37 3.89 -1.13; Rh 2.68 -3.13 -1.13; Rh 1.34 -2.33 -3.33; Rh 1.35 2.33 -3.33; Rh -2.69 0.00 -3.33; Rh -2.71 -3.11 -1.13; Rh -1.35 2.32 -3.33; Rh 4.05 -0.79 -1.13; Rh -1.34 3.91 -1.13; Rh -1.34 -2.33 -3.33; Rh 2.69 0.00 -3.33; Rh 4.12 0.72 1.04; Rh -1.44 -3.92 1.04; Rh -2.68 3.21 1.04; N -3.35 0.92 2.95; N 0.88 -3.36 2.95; N 2.47 2.44 2.95; Ti -2.11 2.11 3.88; Ti -0.78 -2.88 3.89; Ti 2.89 0.77 3.88; Ti -2.91 -0.77 3.90; Ti 2.12 -2.14 3.90; Ti 0.79 2.90 3.90; N -4.14 -1.91 2.82; N 0.42 4.54 2.82; N 3.72 -2.64 2.82; N -2.04 -4.04 2.96; N -2.48 3.79 2.96; N 4.52 0.25 2.96; N 1.23 1.19 5.20; N -1.65 0.47 5.20; N 0.42 -1.67 5.20; Rh 4.01 -3.83 1.07; Rh -5.37 1.56 -1.14; Rh -4.04 3.88 -1.14; Rh 4.03 -2.33 -3.32; Rh -4.03 2.33 -3.33; Rh 4.03 2.33 -3.33; Rh 0.00 -4.65 -3.33; Rh 0.00 -1.56 -5.51; Rh -1.35 0.78 -5.51; Rh 1.35 0.78 -5.51; Rh 5.42 -1.56 1.07; N -2.49 -2.39 5.22; N -0.82 3.35 5.22; N 3.32 -0.96 5.22; Rh -5.37 3.10 1.02; Rh 5.38 -3.10 -1.15; Rh 5.37 0.00 -3.32; Rh 2.69 -4.66 -3.32; Rh -2.69 -1.55 -5.52; Rh 0.00 3.11 -5.52; Rh 2.69 -1.56 -5.52; Ti -4.98 1.42 3.88; Ti -1.24 5.02 3.89; Ti 4.97 -1.43 3.89; Ti -3.73 -3.59 3.89; Ti -1.23 -1.19 6.41; Ti -0.41 1.66 6.41; Ti 1.64 -0.47 6.41; Rh -4.04 0.78 -5.51; Rh 2.69 3.11 -5.51; Rh 1.35 -3.89 -5.51; Rh -2.69 3.11 -5.52; Rh 4.04 0.78 -5.52; Rh -1.34 -3.88 -5.52; N -5.37 3.10 3.00; N -4.55 -0.25 5.23; N 2.06 4.07 5.23; N 2.49 -3.82 5.23; N -3.72 2.62 5.25; Ti -4.11 4.29 3.88; Ti -3.30 0.93 6.42; Ti 0.85 -3.33 6.42; Ti 2.46 2.40 6.42; N 0.00 0.00 7.63; Rh 6.69 -3.92 1.07; Rh -6.72 3.87 -1.14; Rh -0.01 1.55 -7.69; Rh -1.34 -0.78 -7.69; Rh 1.35 -0.77 -7.69; Rh 6.72 -2.33 -3.32; Rh 5.38 -4.65 -3.32; Rh 5.37 -1.55 -5.52; Rh 4.03 -3.88 -5.52; Ti -2.45 3.81 6.42; Ti -4.15 -1.92 6.45; Ti 0.42 4.55 6.45; Ti 3.74 -2.64 6.45; N 5.38 -3.10 5.21; N -2.06 2.14 7.61; N 2.88 0.71 7.61; N -0.82 -2.86 7.61; N -2.89 -0.72 7.63; N 2.07 -2.14 7.63; N 0.82 2.86 7.63; Rh -2.70 1.51 -7.69; Rh 2.66 1.58 -7.69; Rh 0.04 -3.10 -7.69; Rh -5.37 3.10 -5.52; N -6.62 1.91 5.25; Rh 4.02 -0.77 -7.71; Rh 2.72 -3.11 -7.71; Ti -7.03 3.61 3.88; Ti -5.37 3.10 6.42; Ti -6.22 0.22 6.42; Ti -1.65 0.48 8.94; Ti 1.25 1.18 8.94; Ti 0.40 -1.67 8.94; N -5.78 4.77 5.25; N -4.96 1.43 7.60; N -1.23 5.02 7.66; Rh 5.34 1.54 -7.71; Rh 6.72 -3.88 -5.52; Rh 1.38 -5.46 -7.72; Ti -0.79 3.31 8.94; Ti -2.47 -2.34 8.94; Ti 3.26 -0.97 8.94; N -4.13 4.30 7.60; N -5.79 -1.44 7.66; Rh 0.00 0.00 -9.84; Rh 5.37 -3.10 -7.69; Rh 8.06 -4.65 -3.32; Ti -3.72 2.59 8.95; Ti -4.60 -0.23 8.99; N -0.42 1.66 10.01; N -1.23 -1.19 10.01; N 1.65 -0.47 10.01; Rh -1.42 2.26 -9.87; Rh -1.25 -2.36 -9.87; Rh 2.67 0.09 -9.87; Rh -2.70 -0.10 -9.87; Rh 1.27 2.39 -9.87; Rh 1.43 -2.29 -9.87; Rh 6.70 -0.80 -7.71; Rh 4.03 -5.45 -7.71; N -3.32 0.94 9.88; N -2.47 3.75 9.88; Ti -2.88 5.44 8.99; Rh -4.09 2.23 -9.87; Rh 3.98 2.43 -9.87; Rh 0.12 -4.66 -9.87; Rh 4.07 -2.27 -9.89; N -7.03 3.58 7.60; N 0.45 4.49 10.00; N -4.11 -1.86 10.00; N 3.67 -2.63 10.00; Ti 5.38 -3.10 9.08; Ti -7.45 5.28 6.42; Rh 5.32 0.03 -9.94; Ti -6.64 1.92 8.95; Rh 2.69 -4.72 -9.94; Rh 6.71 -5.41 -7.71; Rh 8.08 -3.10 -7.71; N -5.37 3.10 9.83; Ti -5.76 4.79 8.95; N -6.26 0.26 9.88; Rh 5.31 -4.65 -9.89; Rh 6.75 -2.39 -9.89; N -4.53 5.96 9.88; N -8.27 2.41 9.88; Ti -8.65 4.10 8.99; N -9.10 5.73 7.66; Rh 9.41 -5.39 -7.72; N -7.39 5.29 9.88; Rh 8.12 -4.62 -9.94"}, "run_times": ["relaxations with the learned potential PET-MAD, which propose the guest's sites, 3 runs (108 to 187 atoms): 91 to 543 s each on 16 vCPUs (AMD EPYC).", "r²SCAN relaxation, 3 runs (108 to 109 atoms): 135 to 294 s each on 8 vCPUs (AMD EPYC, Intel Xeon).", "r²SCAN single point, with a search for lower electronic states, in the DFT code, 6 runs (108 to 188 atoms): 35 to 181 s each on one H200.", "r²SCAN single point, with a search for lower electronic states, in the DFT code, 7 runs (108 to 188 atoms): 429 to 2,162 s each on 16 vCPUs (AMD EPYC, Intel Xeon).", "PBEsol stresses of the perfect crystal, for its lattice, in the DFT code (1 atoms): 6 s on 16 vCPUs (AMD EPYC).", "PBEsol single point, with a search for lower electronic states, in the DFT code (109 atoms): 327 s on 16 vCPUs (AMD EPYC).", "PBEsol single point, with a search for lower electronic states, in the DFT code (108 atoms): 25 s on one H100.", "RPBE stresses of the perfect crystal, for its lattice, in the DFT code (1 atoms): 5 s on 16 vCPUs (AMD EPYC).", "RPBE single point, with a search for lower electronic states, in the DFT code (109 atoms): 303 s on 16 vCPUs (AMD EPYC).", "RPBE single point, with a search for lower electronic states, in the DFT code, 6 runs (108 to 188 atoms): 24 to 78 s each on one H200.", "r²SCAN relaxation, 10 runs (187 to 188 atoms): 14 to 25 s each on one H200.", "r²SCAN relaxation, 9 runs (187 to 188 atoms): 308 to 482 s each on 16 vCPUs (AMD EPYC).", "r²SCAN single point, with a search for lower electronic states, in the DFT code, in which at least one calculation stopped for want of memory (188 atoms): 3,411 s on 16 vCPUs (AMD EPYC).", "PBEsol single point, with a search for lower electronic states, in the DFT code, 5 runs (187 to 188 atoms): 34 to 75 s each on one H200."]}